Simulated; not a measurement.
{"formula": "La2PtAuGe4", "space_group": "Amm2", "property": "Bader charges", "method": {"name": "r²SCAN, with Bader's analysis of the density", "program": "our DFT code", "known_error": "In our tests on over 100 crystals, our DFT code's and VASP's mean charges of an element differed by 0.01 e in the median, and by about 0.3 e at most, in perchlorates, where our DFT code's match a calculation with all the electrons."}, "notes": ["Sites are numbered by element in the order of the structure's list, and are given only where an element's atoms differ by 0.05 e or more.", "A Bader charge is not an oxidation state: in a salt it's usually smaller, and in an alloy it also counts how the atoms share the space.", "Our own script averages the atoms' charges, and gives any maximum of the density on a bond between two like atoms of a non-metal or metalloid to those atoms.", "Electrons between the atoms, as in an electride, count as an atom's unless the density has a maximum there.", "The values leave out spin–orbit coupling."], "values": {"mean_charges_e": {"La": 1.59, "Pt": -1.25, "Au": -1.05, "Ge": -0.22}, "charges_of_unlike_sites_e": {"Ge1": 0.17, "Ge2": -0.57, "Ge3": -0.65, "Ge4": 0.17}, "mean_basin_volumes_Å3": {"La": 22.7, "Pt": 23.5, "Au": 23.8, "Ge": 20.3}}, "structure": {"cell": {"a": 4.464, "b": 4.458, "c": 17.469}, "sites": [["La", "2a", 0, 0, 0], ["La", "2b", 0.5, 0, 0.2138], ["Pt", "2a", 0, 0, 0.7888], ["Au", "2b", 0.5, 0, 0.4353], ["Ge", "2a", 0, 0, 0.3555], ["Ge", "2a", 0, 0, 0.647], ["Ge", "2b", 0.5, 0, 0.5784], ["Ge", "2b", 0.5, 0, 0.8558]], "relaxed_in": "r²SCAN", "starting_structure": "a calculated one from the Open Quantum Materials Database"}, "ground_state": {"method": "r²SCAN", "program": "our DFT code", "energy_above_hull_meV_per_atom": 11, "magnetic_order": "none"}, "run_times": {"this_property": ["Our DFT code, r²SCAN single point with Bader charges (8 atoms, 540 k-points): 52 s on 4 vCPUs (AMD EPYC)."]}}